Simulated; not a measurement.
{"material": "amorphous Si₆₂N₃₂H₆ at 2.383 g/cm³", "family": "covalent amorphous films", "design": {"base": "Si", "second": "N", "second_percent": 32, "third": "H", "third_percent": 6, "fourth": null, "fourth_percent": 0, "packing": 91}, "nominal_atomic_percent": {"H": 6.0, "N": 32.0, "Si": 62.0}, "method": "Learned potentials (NEPs) cooled 6 melts of about 105 atoms (starting temperature 3400 to 3700 K) at 7.4 to 33 K/ps, at the design's density. Of several coolings of each, the amorphous one of lowest energy was annealed by the learned potential PET-MAD. The amorphous ones were 6 from NEP89. r²SCAN+rVV10 then relaxed each glass's atoms at 0 K. Springs hindered gas molecules from forming while it was hot, and where there is Si they also hinder any O from bonding to C or H. The density is an input. So fast a quench leaves far more dangling bonds than a real film has, and the composition may really crystallise or unmix. VASP then calculated the cells in r²SCAN+rVV10 at one k-point, without spin. A cell counts as relaxed if no force is over 0.15 eV/Å. A learned potential proposes how the ions follow a strain or a field, and directions in which it slides are pinned. That can leave one cell's modulus a fifth too high. The moduli are Voigt's averages, an upper bound. Neighbours are counted within 0.4 Å of the sum of their covalent radii but not across four-membered rings, and their means are over the atoms other than hydrogen. The mean bond length averages each kind of bond's median, and leaves out bonds to hydrogen. The formation energy is from the elements' crystals and molecules, whose runs had their own cutoff and k-meshes, with no correction. The electrons' responses are plain r²SCAN's. The spectrum is of independent electrons on a finer mesh, with the empty bands raised by HSE06's shift. The index is at 633 nm, from ε∞ in a finite field, with that spectrum's dispersion. A defect's absorption can pull a cell's index below √ε∞.", "check_against_measurements": {"summary": "Against measurements on deposited films, at their measured densities, this method's mean error, and its root-mean-square error in a change, were: Young's modulus 15% high and 31% (9 cases, and 4 with no value); index 31% high and 76% (10 cases, and 7 with no value); dielectric constant κ 4% low and 23% (13 cases, and 1 with no value). Over amorphous materials of all sorts, they were 1% high and 2% for 50 bond lengths, and 1% high and 13% for 53 coordination numbers. The index did no better than predicting no change. No formation energy or thermal conductivity was compared.", "properties": {"Young's modulus": {"bar": "missed, with an error in a change of 31%, against a bar of 22% and 143% for predicting no change", "least_change_taken_as_resolved": "37%"}, "dielectric constant κ": {"bar": "missed, with an error in a change of 23%, against a bar of 15% and 40% for predicting no change", "least_change_taken_as_resolved": "27%"}, "mean bond length": {"bar": "missed, with an error in a change of 2.7% among films, against a bar of 2% and 22% for predicting no change", "least_change_taken_as_resolved": "4%"}, "mean coordination number": {"bar": "missed, with an error in a change of 13% (15% among films), against a bar of 10% and 69% for predicting no change", "least_change_taken_as_resolved": "17%"}}, "failed": {"refractive index": "an error in a change of 76%, against a bar of 3.5% and 18% for predicting no change"}}, "caution": "Some of these results are doubtful; see the notes after them.", "density_g_per_cm3": {"mean": 2.383, "standard_error": 0.0, "cells": 6}, "youngs_modulus_gpa": {"mean": 138.921, "standard_error": 3.545, "cells": 6}, "refractive_index": {"mean": 3.19, "standard_error": 0.019, "cells": 3}, "static_dielectric_constant": {"mean": 13.147, "standard_error": 1.069, "cells": 3}, "mean_coordination": {"mean": 3.627, "standard_error": 0.022, "cells": 6}, "mean_bond_length_angstrom": {"mean": 2.03, "standard_error": 0.004, "cells": 6}, "formation_energy_ev_per_atom": {"mean": -0.436, "standard_error": 0.008, "cells": 6}, "pressure_gpa": {"mean": -3.395, "standard_error": 0.659, "cells": 6}, "reuss_lower_bound_on_youngs_modulus_gpa": 135.803, "neighbours": {"H": {"N": {"number": 0.211, "median_distance_angstrom": 1.018}, "Si": {"number": 0.868, "median_distance_angstrom": 1.492}}, "N": {"H": {"number": 0.04, "median_distance_angstrom": 1.018}, "Si": {"number": 2.97, "median_distance_angstrom": 1.755}}, "Si": {"H": {"number": 0.084, "median_distance_angstrom": 1.492}, "N": {"number": 1.535, "median_distance_angstrom": 1.755}, "Si": {"number": 2.327, "median_distance_angstrom": 2.391}}}, "notes_on_the_results": {"remarks": ["Cell 2 gave no response to a field. Its ε∞ was very uneven or far too large, as a level in the gap can make it, and is left out.", "Cell 3's response to a field is kept, but is doubtful. Its gap in r²SCAN is under 0.25 eV on the spectrum's finer mesh, and defect levels often inflate such a cell's ε∞, which here is 11.1.", "Where a cell's gap on that mesh is over 0.25 eV, ε∞ is 8.2, 9.0.", "HSE06's highest filled and lowest empty levels at Γ, which may be a defect's, lie 1.15, 0.47, 0.70, 1.09 eV apart in the cells. It puts the six levels on each side of the gap 0.42 eV further apart, on average, than r²SCAN does.", "The cells' own indices are 3.231, 3.183, 3.163.", "These cells' mean spectrum absorbs at the index's wavelength (α is about 100,000 cm⁻¹), so that figure is the real part."]}, "run_times": ["melt and quenches on learned NEPs in LAMMPS, and an anneal on PET-MAD-S 1.6, 6 runs (105 to 106 atoms): 3,715 to 6,214 s each on 4 vCPUs (AMD EPYC).", "r²SCAN+rVV10 relaxation in VASP, 6 runs (105 to 106 atoms): 374 to 1,334 s each on 16 vCPUs (AMD EPYC, Intel Xeon).", "r²SCAN response to a field in VASP, 4 runs (105 to 106 atoms): 958 to 3,574 s each on 16 vCPUs (AMD EPYC, Intel Xeon).", "r²SCAN+rVV10 force constants in VASP, 4 runs (105 to 106 atoms): 474 to 918 s each on 16 vCPUs (AMD EPYC, Intel Xeon).", "r²SCAN+rVV10 elastic constants in VASP, 6 runs (105 to 106 atoms): 839 to 1,845 s each on 16 vCPUs (AMD EPYC, Intel Xeon).", "HSE06 levels in VASP, 4 runs (105 to 106 atoms): 135 to 188 s each on 16 vCPUs (AMD EPYC, Intel Xeon).", "r²SCAN optical spectrum in VASP, 4 runs (105 to 106 atoms): 402 to 896 s each on 16 vCPUs (AMD EPYC, Intel Xeon).", "r²SCAN response to a field in VASP (again, by damped steps, as the Born charges had missed their sum rule) (105 atoms): 4,651 s on 16 vCPUs (AMD EPYC)."]}